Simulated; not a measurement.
{"formula": "ScNb2C3", "space_group": "Pnma", "property": "relaxed structure and formation energy", "method": {"name": "r²SCAN", "program": "dft", "known_error": "On alloys and other crystals with few anions or none in our tests, it missed measured formation enthalpies by 0.05 eV per atom and volumes by 1.5% on average. Its competing phases and elements may have used any of our builds. Put on one zero, their energies agreed within 0.13 meV per atom in nine of ten, but about one magnetic run in fifty ended in another state."}, "notes": ["A learned potential took the relaxation's first steps, and DFT finished it. No distortion of lower symmetry was looked for, except any that an order of spins or orbitals brings, so the crystal may be unstable against one.", "The hull is built from a list of measured and predicted phases of these elements, in the same method. Most of those were relaxed by a learned potential and then loosely by DFT, which in a few left the potential's cell as it was.", "In our tests the cohesive energies of 22 transition metals missed by 0.4 eV per atom on average, and a compound carries its elements' errors in proportion.", "The states at the Fermi level are averaged over about 0.1 eV.", "A label such as Nb1 counts that element's sites, in the structure's order.", "The formation energy is relative to hcp Sc (ferromagnetic in r²SCAN, unlike the real metal; the moments lower that metal by about 40 meV per Sc atom), bcc Nb and graphite.", "Our list of phases has no other structure of this formula, so none was compared."], "values": {"formation_energy_eV_per_atom": -0.737, "energy_above_hull_meV_per_atom": 0, "cohesive_energy_eV_per_atom": 7.36, "band_gap_eV": 0.0, "states_at_fermi_level_per_eV_per_atom": 0.24, "unenhanced_sommerfeld_coefficient_mJ_per_K2_per_mol_of_atoms": 0.56, "density_g_per_cm3": 6.42, "volume_Å3_per_atom": 11.49, "magnetic_order": "none", "dimensions_of_bonding": 3, "is_polar": false, "nearest_neighbours_Å": {"Nb–C": 2.21, "Sc–C": 2.26}, "neighbours": {"Sc": "6 C at 2.26 to 2.31 Å, 10 Nb at 3.16 to 3.22 Å and 2 Sc at 3.17 Å [ScC₆ octahedron]", "Nb1": "6 C at 2.21 to 2.27 Å, 5 Sc (1 at 3.16, 2 at 3.19 and 2 at 3.22 Å) and 7 Nb (6 at 3.19 and 1 at 3.21 Å) [NbC₆ octahedron]", "Nb2": "6 C (3 at 2.25 and 3 at 2.26 Å), 5 Sc (2 at 3.18, 2 at 3.19 and 1 at 3.21 Å) and 7 Nb (4 at 3.19, 2 at 3.20 and 1 at 3.21 Å) [NbC₆ octahedron]", "C1": "3 Nb (1 at 2.21, 1 at 2.24 and 1 at 2.25 Å) and 3 Sc (2 at 2.26 and 1 at 2.31 Å)", "C2": "4 Nb (2 at 2.25 and 2 at 2.26 Å) and 2 Sc at 2.27 and 2.28 Å", "C3": "5 Nb (1 at 2.22, 3 at 2.26 and 1 at 2.27 Å) and 1 Sc at 2.26 Å"}, "lowest_mixture_of_other_formulas": [{"formula": "ScNb3C4", "space_group": "Cmmm", "share_of_atoms": 0.667, "formation_energy_eV_per_atom": -0.731, "structure_is_from": "Alexandria"}, {"formula": "ScNbC2", "space_group": "R-3m", "share_of_atoms": 0.333, "formation_energy_eV_per_atom": -0.748, "structure_is_from": "OQMD"}], "energy_above_that_mixture_meV_per_atom": 0}, "structure": {"cell": {"a": 6.381, "b": 4.516, "c": 9.573}, "sites": [["Sc", "4c", 0.1256, 0.25, 0.0811], ["Nb", "4c", 0.122, 0.25, 0.751], ["Nb", "4c", 0.1259, 0.25, 0.4162], ["C", "4c", 0.3672, 0.25, 0.5874], ["C", "4c", 0.3763, 0.25, 0.2502], ["C", "4c", 0.3782, 0.25, 0.915]], "relaxed_in": "r²SCAN", "before_relaxation": {"source": "a calculated one from the Alexandria database", "space_group": "Pnma", "cell": {"a": 6.414, "b": 4.535, "c": 9.6}, "sites": [["Sc", "4c", 0.1257, 0.25, 0.0813], ["Nb", "4c", 0.1225, 0.25, 0.7516], ["Nb", "4c", 0.1246, 0.25, 0.4171], ["C", "4c", 0.3681, 0.25, 0.587], ["C", "4c", 0.3768, 0.25, 0.2497], ["C", "4c", 0.3777, 0.25, 0.9155]]}}, "notes_on_the_results": {"notes": ["Through its 6 C, Sc shares edges with 2 Sc and 10 Nb, and corners with 4 Sc (Sc–C–Sc 176 to 180°) and 2 Nb. Through its 6 C, Nb1 shares edges with 5 Sc and 7 Nb, and corners with 2 Sc and 4 Nb (Nb–C–Nb 177 to 179°). Through its 6 C, Nb2 shares edges with 5 Sc and 7 Nb, and corners with 6 Nb (Nb–C–Nb 177 to 180°).", "The relaxed crystal is itself among the listed phases, one from Alexandria.", "No lower state came from starting with parallel spins."]}, "run_times": {"relaxation_and_ground_state": ["The learned potential PET-MAD, first guess at the structure, which DFT may not use (24 atoms): 15 s on 4 vCPUs (Intel Xeon).", "r²SCAN single point, 4 runs (24 atoms): from 15 s (36 k-points, spin-polarised) to 37 s (120 k-points, spin-polarised, light settings) on 4 vCPUs, summing to 1.8 min.", "r²SCAN single point (24 atoms, 120 k-points, spin-polarised, light settings): 14 s on 16 vCPUs (Intel Xeon Platinum 8259CL).", "r²SCAN relaxation (24 atoms, 140 k-points, 5 steps): 29 s on 4 vCPUs (AMD EPYC 9R45).", "r²SCAN relaxation (24 atoms, 320 k-points, 4 steps): 23 s on 16 vCPUs (AMD EPYC).", "r²SCAN single point with band energies (24 atoms, 168 k-points, bands at 174 k-points): 95 s on 4 vCPUs (Intel Xeon Platinum 8375C).", "Together these used 26 vCPU-minutes."]}}